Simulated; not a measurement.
{"formula": "AgCuSb2Se4", "space_group": "C2", "property": "plasma frequency and Fermi velocity", "method": {"name": "r²SCAN+rVV10", "program": "The DFT code and BoltzTraP2 26.3.1", "known_error": "In our tests on 28 metals, its plasma frequencies missed the measured ones by 13% in the median and were mostly too high, most of all in the magnets Fe and FeSn, at 1.7 and 2.6 times the measured."}, "notes": ["The remaining notes are on the crystal's structure and ground state.", "r²SCAN+rVV10 puts Cu's and Ag's filled d levels too high, so such a compound's gap is typically 0.6 to 1.1 eV too narrow, and can close."], "caution": "Some of these results are doubtful; see the notes after them.", "values": {"plasma_frequency_eV": null, "rms_fermi_velocity_1e5_m_per_s": null, "resistivity_times_mean_free_path_1e-16_ohm_m2": null}, "structure": {"cell": {"a": 13.141, "b": 4.528, "c": 6.884, "beta": 106.73}, "sites": [["Ag", "2a", 0, 0, 0], ["Cu", "2b", 0, 0.4859, 0.5], ["Sb", "4c", 0.2495, 0.867, 0.7446], ["Se", "4c", 0.1197, 0.7559, 0.3542], ["Se", "4c", 0.119, 0.2735, 0.8095]], "relaxed_in": "r²SCAN+rVV10", "starting_structure": "a calculated one from the Alexandria database"}, "ground_state": {"method": "r²SCAN+rVV10", "program": "dft", "energy_above_hull_meV_per_atom": 45, "magnetic_order": "none"}, "notes_on_the_results": {"notes": ["BoltzTraP2 interpolated the bands from 768 irreducible k-points. The sums over the Fermi surface are at 300 K, without spin–orbit coupling. The plasma frequency is Drude's, unscreened. All electrons are taken to have one mean free path λ, which isn't calculated. Correlations that make electrons heavier are left out. The figures below failed a check, so they are only a guide, and aren't given as values.", "The plasma frequency is 0.30 eV along b, 0.29 at 3° from c and 0.15 at 3° from the normal to the bc plane, with a root mean square of 0.25. The root-mean-square velocity is 2.06 × 10⁵ m/s. On their own k-mesh, these sums have 0.014 states per eV and atom at the Fermi level.", "The resistivity times λ is 4000 × 10⁻¹⁶ Ω m² at 3° from the normal to the bc plane and 1300 across that direction, with a harmonic mean of 1700. A product of over 999 isn't given as a value, since it is only rough, and the k-mesh's noise can make it far too low.", "With under 0.02 states per eV and atom at the Fermi level the sums are unsure, since the k-meshes may miss or misjudge such small pockets of carriers. The valence and conduction bands overlap by next to nothing, if at all, so the number of carriers depends strongly on the temperature.", "A plasma frequency under 0.2 eV may be mostly the k-mesh's noise."]}, "run_times": {"this_property": ["r²SCAN+rVV10 single point with band energies, 5 runs (8 atoms, 135 k-points): from 14 s (bands at 105 k-points) to 36 s (bands at 768 k-points) on 16 vCPUs (AMD EPYC), summing to 1.9 min.", "BoltzTraP2, band interpolation and Boltzmann transport, 3 runs (8 atoms, 2 bands): from 2 s (105 irreducible k-points) to 3 s (768 irreducible k-points) on 4 vCPUs (AMD EPYC), summing to 7 s.", "Together these used 31 vCPU-minutes."]}}